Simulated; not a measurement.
{"formula": "Pu2Br2F3", "space_group": "C2/m", "property": "relaxed structure and formation energy", "method": {"name": "r²SCAN+U (U = 1 eV on Pu)", "program": "dft", "known_error": "On 18 oxides and halides of Np and Pu in our tests, each left out of the fit of its elements' energies, it missed measured formation enthalpies by 0.04 eV per atom on average, but, partly against estimated enthalpies, it put some halides 0.05 to 0.27 too low."}, "notes": ["A learned potential took the relaxation's first steps, and DFT finished it. No distortion of lower symmetry was looked for, except any that an order of spins or orbitals brings, so the crystal may be unstable against one.", "The values with spin–orbit coupling rest on a further run, with no atom moved and the spins started along c. All the others leave it out.", "The hull is built from a list of measured and predicted phases of these elements, in the same method. Most of those were relaxed by a learned potential and then loosely by DFT, which in a few left the potential's cell as it was.", "The energies of the metals with a U, and of O₂, F₂ and Cl₂, each have a shift that is fitted to measured formation enthalpies.", "The density takes Pu's mass number as 244.", "A label such as F1 counts that element's sites, in the structure's order.", "The formation energy is relative to Pu's fitted energy, solid Br₂ and F₂'s fitted energy.", "Our list of phases has no other structure of this formula, so none was compared.", "The moments on plutonium are the spins alone, without the orbital moment, which opposes the spin and is usually as large or larger. The real moments on plutonium, and their order, may be quite different, or they may vanish. With five 5f electrons plutonium's real moment is about 1 μB at most, and with six it is zero, so a larger spin here doesn't mean a larger real moment.", "Plutonium has no stable isotope, so this crystal is radioactive.", "Its gap is called direct or indirect in the zone of the magnetic cell, which is 4 times as large as the crystal's primitive cell and folds its bands.", "The formation energy isn't corrected for spin–orbit coupling.", "In our tests on NpO₂ and PuO₂, the gap in r²SCAN+U was 0.9 to 1.4 eV too narrow (against the measured gaps in McCleskey et al., J. Appl. Phys. 113, 013515, 2013).", "r²SCAN+U can choose the wrong magnetic order, or give one to a crystal that really has none."], "caution": "Some of these results are doubtful; see the notes after them.", "structure": {"cell": {"a": 10.988, "b": 3.97, "c": 7.229, "beta": 116.68}, "sites": [["Pu", "4i", 0.351, 0, 0.7746], ["Br", "4i", 0.368, 0, 0.2189], ["F", "2a", 0, 0, 0], ["F", "4i", 0.1648, 0, 0.4261]], "relaxed_in": "r²SCAN+U (U = 1 eV on Pu)", "before_relaxation": {"source": "a calculated one from the Alexandria database", "space_group": "C2/m", "cell": {"a": 10.986, "b": 3.95, "c": 7.335, "beta": 116.53}, "sites": [["Pu", "4i", 0.347, 0, 0.7732], ["Br", "4i", 0.369, 0, 0.2166], ["F", "2a", 0, 0, 0], ["F", "4i", 0.1632, 0, 0.4221]]}}, "values": {"formation_energy_eV_per_atom": -3.195, "energy_above_hull_meV_per_atom": 37, "band_gap_eV": 0.84, "gap_is_direct": true, "least_direct_gap_eV": 0.84, "density_g_per_cm3": 8.31, "volume_Å3_per_atom": 20.13, "magnetic_order": "antiferromagnetic", "kind_of_order_is_decided_in_this_method": true, "net_moment_μB_per_formula_unit": 0.0, "band_gap_with_spin_orbit_eV": 0.76, "dimensions_of_bonding": 3, "is_polar": false, "nearest_neighbours_Å": {"Pu–F": 2.42, "Pu–Br": 3.07}, "neighbours": {"Pu": "5 F (2 at 2.42, 1 at 2.43 and 2 at 2.62 Å), 4 Br (1 at 3.07, 1 at 3.13 and 2 at 3.14 Å) and 1 Pu at 3.43 Å", "Br": "4 Pu (1 at 3.07, 1 at 3.13 and 2 at 3.14 Å)", "F1": "4 Pu at 2.62 Å", "F2": "3 Pu (2 at 2.42 and 1 at 2.43 Å)"}, "lowest_mixture_of_other_formulas": [{"formula": "Pu2BrF4", "space_group": "R-3m", "share_of_atoms": 0.6, "formation_energy_eV_per_atom": -3.647, "structure_is_from": "Alexandria"}, {"formula": "Pu3Br7", "space_group": "P6_3mc", "share_of_atoms": 0.286, "formation_energy_eV_per_atom": -1.959, "structure_is_from": "Alexandria"}, {"formula": "PuF3", "space_group": "P6_3cm", "share_of_atoms": 0.114, "formation_energy_eV_per_atom": -4.229, "structure_is_by_analogy": true}], "energy_above_that_mixture_meV_per_atom": 37}, "notes_on_the_results": {"notes": ["Through its 4 Br and 5 F, Pu shares faces with 3 Pu, edges with 4 Pu, and corners with 6 Pu.", "Occupations of the f shells' natural orbitals, out of 1 for each spin, with U = 1 eV on Pu: Pu, majority 1.00, 0.99 × 4, 0.43, 0.03 and minority 0.02 × 3, 0.01 × 4. These 5f orbitals are found without spin–orbit coupling, which would mix them, so the real states are combinations of them.", "The electrons with a U may settle in several states, and this is the lowest that a search found in this cell."]}, "run_times": {"relaxation_and_ground_state": ["The learned potential PET-OMat, first guess at the structure, which DFT may not use (7 atoms): 6 s on 4 vCPUs (AMD EPYC).", "r²SCAN+U single point, 11 runs (spin-polarised): from 43 s (7 atoms, 72 k-points) to 3.0 min (7 atoms, 288 k-points) on 4 vCPUs (Intel Xeon), summing to 17 min.", "r²SCAN+U single point, 14 runs (spin-polarised): from 19 s (14 atoms, 72 k-points, light settings) to 6.0 min (14 atoms, 96 k-points, light settings) on 16 vCPUs, summing to 16 min.", "r²SCAN+U search for the lowest filling of the orbitals, 2 runs (spin-polarised, light settings): 26 s (7 atoms, 24 k-points) and 53 s (28 atoms, 6 k-points) on 4 vCPUs (Intel Xeon).", "r²SCAN+U relaxation (7 atoms, 144 k-points, spin-polarised, 8 steps): 66 s on 16 vCPUs (Intel Xeon).", "r²SCAN+U single point with band energies, 3 runs (28 atoms, spin-polarised): from 1.9 min (24 k-points, bands at 14 k-points) to 4.4 min (72 k-points, bands at 99 k-points) on 16 vCPUs (Intel Xeon), summing to 8.6 min.", "r²SCAN+U+SOC single point with band energies (28 atoms, 24 k-points, bands at 14 k-points): 69 min on 16 vCPUs (Intel Xeon).", "Together these used 27 vCPU-hours."]}}